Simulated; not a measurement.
{"formula": "RbPaTe2", "space_group": "R-3m", "property": "magnetic ground state among collinear orders", "method": {"name": "r²SCAN+rVV10", "program": "dft", "known_error": "On compounds of Ce, Yb and the actinides in our tests, it told rightly whether a magnet has a net moment or is an antiferromagnet in 29 of 41, and gave moments to 30 of 43 that have no magnetic order. Its competing phases and elements may have used any of our builds. Put on one zero, their energies agreed within 0.13 meV per atom in nine of ten, but about one magnetic run in fifty ended in another state."}, "notes": ["The moments are spins alone, and a site's is that within a sphere whose radius is about 0.4 of its atom's shortest bond.", "The values with spin–orbit coupling rest on a further run, with no atom moved and the spins started along c. All the others leave it out.", "Few compounds of Pa have been made, so a missing competing phase is likelier than usual.", "A partly filled 5f shell has several states in r²SCAN, and a calculation can end in one that is up to 0.1 eV per atom above the lowest, with another gap and another ranking of the magnetic orders. In our tests, r²SCAN's volumes for metals with moments on uranium, plutonium or americium ran from 6% too small to 15% too large.", "DFT can miss strong correlation in the 5f bands of protactinium, so the real states at the Fermi level may be quite different.", "r²SCAN+rVV10 can give a metal moments that are too large, or that the real one lacks, and can choose the wrong order."], "caution": "Some of these results are doubtful; see the notes after them.", "values": {"magnetic_order": "antiferromagnetic", "kind_of_order_is_decided_in_this_method": false, "net_moment_μB_per_formula_unit": 0.0, "site_moments_μB": {"Pa": [1.49, -1.49], "Te": [0.04, -0.04]}, "with_spin_orbit": {"sizes_of_spin_moments_μB": {"Pa": 1.39}}, "without_it_on_the_same_k_points": {"sizes_of_spin_moments_μB": {"Pa": 1.5}}, "list_of_orders": [{"order": "the ground state's order (spins opposed in none of the Pa–Pa pairs at 4.40 Å and all at 9.04 Å)", "energy_meV_per_magnetic_atom": -3.3}, {"order": "parallel spins", "energy_meV_per_magnetic_atom": 0}, {"order": "spins opposed in half of the Pa–Pa pairs at 4.40 Å and half at 9.04 Å", "energy_meV_per_magnetic_atom": 84}, {"order": "spins opposed in all of the Pa–Pa pairs at 4.40 Å and all at 9.04 Å", "energy_meV_per_magnetic_atom": 117}]}, "structure": {"cell": {"a": 4.439, "c": 26.058}, "sites": [["Rb", "3a", 0, 0, 0], ["Pa", "3b", 0, 0, 0.5], ["Te", "6c", 0, 0, 0.2368]], "relaxed_in": "r²SCAN+rVV10", "starting_structure": "a calculated one from the Open Quantum Materials Database"}, "ground_state": {"method": "r²SCAN+rVV10", "program": "dft", "energy_above_hull_meV_per_atom": 14}, "notes_on_the_results": {"notes": ["By their coarse meshes of k-points, the list's energies can be several meV off.", "The moments on protactinium are the spins alone, without the orbital moment, which opposes the spin and is usually as large or larger. The real moments on protactinium, and their order, may be quite different, and in many such metals they vanish.", "The magnetic order is undecided, since the lowest states are too close to rank with confidence. One of them has a net moment of 2.0 μB per formula unit, and the values are for another. Spins are parallel out to 8.88 Å, and opposed in all of the Pa–Pa pairs at 9.06 Å and in all at 10.09 Å. The spins form alternating (001) layers, 8.7 Å apart.", "This is the lowest state found from 16 collinear starts. The list's distances and energies, per Pa, are from rougher runs with fewer k-points, on one structure close to the final one. With the two compared states relaxed and with the full k-points, this state lies 2.2 meV per Pa below parallel spins. The list leaves out further states, from +117 up.", "The starting structure's symmetry leaves electrons in a partly filled degenerate level, so strains that split it were tried too, and led to this state. Parallel spins weren't found with the same distortion, so the small difference between the two may hold more than a coupling of the spins.", "Spin–orbit coupling, which the search of orders leaves out, splits an f shell's levels by itself, so the real crystal may gain nothing by distorting.", "A distortion to a lower symmetry strains the crystal by up to 2.2%, which is averaged out in the structure that is given.", "Spin–orbit coupling takes the ground state's density of states at the Fermi level from 0.39 to 0.48 per eV per atom."]}}